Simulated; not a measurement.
{"formula": "AuAsO3", "space_group": "C2/m", "property": "lattice thermal conductivity", "of": {"temperature_K": 300}, "method": {"name": "the phonons' Boltzmann equation with three-phonon, four-phonon and isotope scattering but none by electrons, and wave-like tunnelling between branches, on forces from r²SCAN", "program": "The DFT code, phono3py 4.13 and FourPhonon 1.3, with our own scripts for the force constants", "known_error": "In our test of r²SCAN near 300 K on 44 crystals that are bonded in three dimensions, it lay typically 13% above single crystals' measured values and 50% above polycrystals', and one in ten was off by a factor of 2. None of those was a metal or a magnet, or held hydrogen."}, "notes": ["The conductivity is a mean over directions, for the perfect lattice as it is at 0 K, whether or not that survives to this temperature.", "The force constants were fitted to the forces in 142 randomly displaced supercells, without the long-range forces of Born charges, which need a gap.", "In r²SCAN the crystal has no gap, or one of under 0.1 eV. Heat that electrons carry, which is most of a good metal's, is left out, and so is their scattering of phonons. In our test, InAs, InSb and black phosphorus, whose calculated gaps are under 0.1 eV, came within 13% of their measured conductivities. Cu, TiC and θ-TaN came within 15% of the lattice's part in published calculations that have that scattering, but W was 4 times as high. Al was about 2 to 3.5 times as high as published even without it. TiN, HfN, TaC and NbC, which were checked for their high values, were 4 to 9 times as high as published lattice parts.", "The strongest bonds set the cubic forces' share, which says little of a loosely held atom.", "The carriers' medians are weighted by the heat that each mode carries, and that of the free path needn't be the product of the other two. These medians follow whichever modes still carry the heat, so more scattering can raise them.", "Branches are counted from the lowest at each wavevector.", "The phonons' mesh has 770 wavevectors, and a listed mode's share of the heat is that of all its equivalent wavevectors together. The modes nearest Γ also stand for the longer waves that the mesh misses, so their shares, and those of the lowest frequencies, depend on the mesh.", "Tunnelling between branches is in the conductivity, and is left out of the shares of the heat and of the medians.", "The grains' walls are taken to scatter every phonon. The values by axis within one grain include tunnelling.", "The crystal is taken as perfectly ordered, and any mixing of its elements on one kind of site, as in a solid solution, would usually lower the conductivity, and greatly if their masses differ widely.", "An element's sites are numbered in the order in which the structure lists them.", "The heat capacity and the diffusivity too are the vibrations' alone.", "The supercells' electrons are smeared by 0.2 eV, which weakens any anomaly that comes from the Fermi surface.", "Wavevectors q are in the reciprocal axes of the conventional cell.", "The values leave out spin–orbit coupling."], "caution": "The crystal's structure or ground state is in some doubt; see the notes after the results.", "structure": {"cell": {"a": 4.976, "b": 8.406, "c": 6.325, "beta": 104.47}, "sites": [["Au", "4g", 0, 0.1719, 0], ["As", "4h", 0, 0.3397, 0.5], ["O", "4i", 0.4386, 0, 0.6721], ["O", "8j", 0.1333, 0.1871, 0.3377]], "relaxed_in": "r²SCAN", "starting_structure": "a calculated one from the Open Quantum Materials Database"}, "values": {"conductivity_W_per_m_K": 18, "conductivity_by_axis_W_per_m_K": {"a": 17, "b": 14, "c": 21}, "principal_conductivities_W_per_m_K": [14, 16, 24], "isotopically_pure_conductivity_W_per_m_K": 18, "conductivity_in_100_nm_grains_W_per_m_K": 10, "conductivity_by_axis_within_one_100_nm_grain_W_per_m_K": {"a": 11, "b": 9.0, "c": 9.7}, "frequency_below_which_heat_is_carried_in_100_nm_grains_cm-1": {"50%": 104, "90%": 281}, "percent_of_heat_by_the_lowest_three_branches_in_100_nm_grains": 42, "lattice_thermal_diffusivity_mm2_per_s": 7.5, "isochoric_heat_capacity_MJ_per_m3_K": 2.37, "heat_carriers": {"median_free_path_nm": 56, "median_speed_km_per_s": 3.0, "median_lifetime_ps": 20, "percent_of_heat_capacity_that_carries_half_the_heat": 2.1}, "frequency_below_which_heat_is_carried_cm-1": {"50%": 66, "90%": 216}, "percent_of_heat_by_frequency_cm-1": {"0 to 50": 40, "50 to 100": 26, "100 to 150": 14, "150 to 200": 7, "200 to 250": 5, "250 to 300": 2, "300 to 350": 2, "over 350": 4}, "percent_of_heat_by_branch": {"1": 18, "2": 22, "3": 20, "4": 7, "5": 3, "6": 2, "7 to 30": 27}, "modes_that_carry_the_most_heat": [{"branch": 1, "at": "q = (1/11, 0, 0)", "equivalent_wavevectors": 2, "frequency_cm-1": 16, "speed_km_per_s": 4.5, "lifetime_ps": 280, "percent_of_heat": 3.8}, {"branch": 1, "at": "q = (1/11, 1/5, 0)", "equivalent_wavevectors": 4, "frequency_cm-1": 19, "speed_km_per_s": 3.5, "lifetime_ps": 160, "percent_of_heat": 3.0}, {"branch": 2, "at": "q = (0, 1/5, 0)", "equivalent_wavevectors": 2, "frequency_cm-1": 20, "speed_km_per_s": 2.3, "lifetime_ps": 380, "percent_of_heat": 2.0}, {"branch": 2, "at": "q = (1/11, 1/5, −1/7)", "equivalent_wavevectors": 4, "frequency_cm-1": 37, "speed_km_per_s": 4.5, "lifetime_ps": 66, "percent_of_heat": 2.0}, {"branch": 3, "at": "q = (0, 1/5, 1/7)", "equivalent_wavevectors": 4, "frequency_cm-1": 51, "speed_km_per_s": 5.7, "lifetime_ps": 37, "percent_of_heat": 1.9}, {"branch": 2, "at": "q = (1/11, 0, 0)", "equivalent_wavevectors": 2, "frequency_cm-1": 16, "speed_km_per_s": 2.4, "lifetime_ps": 400, "percent_of_heat": 1.6}, {"branch": 3, "at": "q = (0, 0, 1/7)", "equivalent_wavevectors": 2, "frequency_cm-1": 49, "speed_km_per_s": 6.2, "lifetime_ps": 43, "percent_of_heat": 1.5}, {"branch": 3, "at": "q = (1/11, 0, 0)", "equivalent_wavevectors": 2, "frequency_cm-1": 29, "speed_km_per_s": 4.3, "lifetime_ps": 110, "percent_of_heat": 1.5}], "heat_capacity_weighted_anharmonic_linewidth_percent_of_frequency": 1.0, "cubic_forces_at_classical_thermal_displacements_percent_of_harmonic": 12, "four_phonon_percent_of_heat_carrying_phonons_scattering": 10, "tunnelling_percent_of_conductivity": 1}, "ground_state": {"method": "r²SCAN", "program": "dft", "energy_above_hull_meV_per_atom": 57, "magnetic_order": "none"}, "notes_on_the_results": {"notes": ["The direction of the lowest principal value lies along b.", "The conductivity would be 17% higher without four-phonon scattering, and 1% lower in the relaxation-time approximation.", "Our own correction for the longest sound waves, which phono3py's mesh samples poorly, gives 11% of the conductivity.", "By the fitted force constants, the lowest optical mode at Γ is 86 cm⁻¹, moving the atoms mostly along b, with 40% of its kinetic energy on As, 38% on Au and 22% on O (14% on O2); and the lowest mode of the waves that double the cell, at q = (0, 0, 1/2), is 36 cm⁻¹, moving the atoms mostly along b, with 61% of its kinetic energy on As and 38% on O (25% on O2 and 13% on O1). Under 40 cm⁻¹ the fit can be off by tens of cm⁻¹, and can hide a weak instability. A mode can be low because its atoms are heavy, so these shares needn't show which atom is held most loosely.", "A separate calculation of its harmonic spectrum, by frozen waves, found no imaginary mode at its own wavevectors.", "The remaining notes are on the crystal's structure and ground state.", "The ground state's bands, in r²SCAN, touch or overlap only slightly, and that functional can close a real gap."]}, "run_times": {"this_property": ["Drawing of randomly displaced supercells: 2 s on 4 vCPUs (AMD EPYC).", "r²SCAN single point, 146 runs: from 8 s (30 atoms, 36 k-points) to 56 s (50 atoms, 80 k-points) on 16 vCPUs (AMD EPYC), summing to 50 min.", "phono3py and FourPhonon, phonon Boltzmann transport with three-phonon scattering and randomly sampled four-phonon processes, after a fit of force constants to given forces (10 atoms, 770 three-phonon q-points): 4.1 min on 16 vCPUs (AMD EPYC).", "Together these used 14 vCPU-hours."]}}